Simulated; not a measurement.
{"formula": "LaAuSb2", "space_group": "P4/nmm", "property": "the elastic constants, and the bulk, shear and Young's moduli", "method": {"name": "small strains, starting from the crystal as relaxed in RPBE", "program": "our DFT code", "run_in": "RPBE", "as_run": ["The strained cells have a Gaussian smearing of 0.1 eV, on a k-mesh whose supercell is about 100 Å across.", "Our DFT code strained the relaxed crystal, in RPBE."], "in_general": "The cell is strained slightly along each independent direction, its atoms are relaxed, and the elastic constants are read from the stresses, in the ground state's own method and magnetic order. The moduli are Hill's means for a dense polycrystal at 0 K. They say how a perfect crystal gives at first, and nothing of when it yields or breaks. Our DFT code, VASP or ABINIT gives the forces and stresses, and our own scripts fit the constants to them. Outside our DFT code they also relax the atoms, and they correct VASP's stress for its cutoff."}, "notes": ["Our DFT code strained the relaxed crystal, in RPBE."], "values": {"bulk_modulus_in_GPa": 60, "shear_modulus_in_GPa": 27, "Young's_modulus_in_GPa": 70}, "structure": {"origin_choice": 2, "cell": {"a": 4.518, "c": 10.724}, "sites": [["La", "2c", 0.25, 0.25, 0.2529], ["Au", "2a", 0.75, 0.25, 0], ["Sb", "2b", 0.75, 0.25, 0.5], ["Sb", "2c", 0.25, 0.25, 0.8288]], "relaxed_in": "RPBE", "starting_structure": "a measured one from the Crystallography Open Database"}, "notes_on_the_results": {"notes": ["Elastic constants in GPa (atoms relaxed under strains of about 2%, x along a and y in the plane of a and b): C₁₁ = 102, C₁₂ = 42.0, C₁₃ = 45.7, C₃₃ = 73.5, C₄₄ = 26.1, C₆₆ = 38.5.", "A polycrystal, by Hill's mean: bulk modulus 59.9 GPa, shear modulus 26.9 GPa, Young's modulus 70.1 GPa, Poisson's ratio 0.30.", "The strained cells have a Gaussian smearing of 0.1 eV, on a k-mesh whose supercell is about 100 Å across. A Gaussian smearing of 0.1 eV, as here, can hide a softness that comes from flat bands at the Fermi level, and this calculation tests neither that width nor its k-mesh."]}, "run_times": {"this_calculation": ["Our DFT code, RPBE relaxation in a fixed cell for the elastic constants, 4 runs (8 atoms, 5,290 k-points): from 1.9 min (4 steps) to 14 min (6 steps) on 16 vCPUs (Intel Xeon), summing to 23 min."]}}